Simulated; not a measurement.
{"formula": "Cu3O2(SeO4)", "space_group": "Cmc2_1", "property": "relaxed structure and formation energy", "method": {"name": "r²SCAN", "program": "dft", "known_error": "On oxides and halides in our tests, it missed measured formation enthalpies by 0.07 eV per atom and volumes by 1% on average. Its competing phases and elements may have used any of our builds. Put on one zero, their energies agreed within 0.13 meV per atom in nine of ten, but about one magnetic run in fifty ended in another state."}, "notes": ["A learned potential took the relaxation's first steps, and DFT finished it. No distortion of lower symmetry was looked for, except any that an order of spins or orbitals brings, so the crystal may be unstable against one.", "The hull is built from a list of measured and predicted phases of these elements, in the same method. Most of those were relaxed by a learned potential and then loosely by DFT, which in a few left the potential's cell as it was.", "In our tests the cohesive energies of 22 transition metals missed by 0.4 eV per atom on average, and a compound carries its elements' errors in proportion.", "The states at the Fermi level are averaged over about 0.1 eV.", "A label such as Cu1 counts that element's sites, in the structure's order.", "The formation energy is relative to fcc Cu, trigonal Se and O₂ molecules.", "Our list of phases has no other structure of this formula, so none was compared.", "Without a U, r²SCAN can turn an insulating oxide or halide with moments into a metal.", "r²SCAN can give a metal moments that are too large, or that the real one lacks, and can choose the wrong order."], "values": {"formation_energy_eV_per_atom": -0.617, "energy_above_hull_meV_per_atom": 107, "cohesive_energy_eV_per_atom": 3.74, "band_gap_eV": 0.0, "states_at_fermi_level_per_eV_per_atom": 0.28, "unenhanced_sommerfeld_coefficient_mJ_per_K2_per_mol_of_atoms": 0.67, "density_g_per_cm3": 5.18, "volume_Å3_per_atom": 11.73, "magnetic_order": "ferromagnetic", "kind_of_order_is_decided_in_this_method": true, "net_moment_μB_per_formula_unit": 1.0, "dimensions_of_bonding": 3, "is_polar": true, "nearest_neighbours_Å": {"Se–O": 1.65, "Cu–O": 1.86}, "neighbours": {"Cu1": "4 O at 1.86 Å [CuO₄ square, angles 83 to 96°]", "Cu2": "5 O (4 at 1.87 to 2.08 and 1 at 2.48 Å) [1 more O at 2.74 Å]", "Se": "4 O (2 at 1.65, 1 at 1.67 and 1 at 1.70 Å) [SeO₄ tetrahedron]", "O1 and O2": "1 Se at 1.67 to 1.70 Å and 2 Cu at 2.08 Å", "O3": "3 Cu (2 at 1.86 and 1 at 1.87 Å)", "O4": "1 Se at 1.65 Å and 2 Cu at 2.06 and 2.48 Å"}, "shortest_distances_of_other_pairs_Å": {"Cu–Cu": 2.77}, "lowest_mixture_of_other_formulas": [{"formula": "CuSeO4", "space_group": "Pnma", "share_of_atoms": 0.6, "formation_energy_eV_per_atom": -0.693, "structure_is_from": "the Materials Project"}, {"formula": "CuO", "space_group": "C2/c", "share_of_atoms": 0.4, "formation_energy_eV_per_atom": -0.771, "structure_is_from": "the Materials Project"}], "energy_above_that_mixture_meV_per_atom": 107}, "structure": {"cell": {"a": 8.184, "b": 10.402, "c": 5.51}, "sites": [["Cu", "4a", 0, 0.0148, 0], ["Cu", "8b", 0.193, 0.3815, 0.118], ["Se", "4a", 0, 0.3283, 0.6507], ["O", "4a", 0, 0.2881, 0.9489], ["O", "4a", 0, 0.4887, 0.6361], ["O", "8b", 0.1507, 0.0072, 0.748], ["O", "8b", 0.1648, 0.2728, 0.5155]], "relaxed_in": "r²SCAN", "before_relaxation": {"source": "a calculated one from the Alexandria database", "space_group": "Cmc2_1", "cell": {"a": 8.296, "b": 10.597, "c": 5.594}, "sites": [["Cu", "4a", 0, 0.0122, 0], ["Cu", "8b", 0.1947, 0.3745, 0.1442], ["Se", "4a", 0, 0.3341, 0.6746], ["O", "4a", 0, 0.287, 0.9725], ["O", "4a", 0, 0.4951, 0.6689], ["O", "8b", 0.1486, 0.0082, 0.7485], ["O", "8b", 0.1654, 0.2776, 0.5356]]}}, "notes_on_the_results": {"notes": ["Through its 4 O, Cu1 shares edges with 2 Cu, and corners with 4 Cu (Cu–O–Cu 104 to 136°). Through its 5 O, Cu2 shares an edge with 1 Cu, and corners with 4 Cu (Cu–O–Cu 104 to 136°) and 4 Se. Through its 4 O, Se shares corners with 8 Cu.", "It has no gap, as the valence and conduction bands overlap, by at least 0.37 eV."]}, "run_times": {"relaxation_and_ground_state": ["The learned potential PET-MAD, first guess at the structure, which DFT may not use (20 atoms): 9 s on 4 vCPUs (Intel Xeon).", "r²SCAN single point, 2 runs (20 atoms): 21 s (120 k-points, light settings) and 29 s (48 k-points, spin-polarised) on 4 vCPUs (AMD EPYC).", "r²SCAN single point, 15 runs (spin-polarised): from 12 s (20 atoms, 120 k-points, light settings) to 67 s (40 atoms, 180 k-points) on 16 vCPUs, summing to 7.2 min.", "r²SCAN relaxation, 2 runs (180 k-points, spin-polarised): 52 s (20 atoms, 8 steps) and 2.8 min (40 atoms, 7 steps) on 16 vCPUs (AMD EPYC).", "r²SCAN single point with band energies, 5 runs (20 atoms, 360 k-points, spin-polarised): from 36 s (bands at 17 k-points) to 77 s (bands at 171 k-points) on 16 vCPUs (AMD EPYC), summing to 4.4 min.", "Together these used 4.1 vCPU-hours."]}}